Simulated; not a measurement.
{"property": "XPS core-level shifts at a defect", "host": "Hf₀.₅Zr₀.₅O₂ in hafnia's polar orthorhombic form, with Hf and Zr in alternate (001) planes", "formula": "HfZrO4", "space_group": "Pc", "defect": "C on a site of O next to Ti on a site of Hf", "symbol": "C_O–Ti_Hf(+2)", "charge": 2, "series": ["Core-level shifts of C in Hf₀.₅Zr₀.₅O₂ in hafnia's polar orthorhombic form, with Hf and Zr in alternate (001) planes", "Core-level shifts of Ti in Hf₀.₅Zr₀.₅O₂ in hafnia's polar orthorhombic form, with Hf and Zr in alternate (001) planes", "Core-level shifts of the host's atoms around a guest on a site of O next to Ti on a site of Hf in Hf₀.₅Zr₀.₅O₂ in hafnia's polar orthorhombic form, with Hf and Zr in alternate (001) planes"], "method": "Every value is calculated by DFT, and not measured, in the plane-wave PAW program VASP 6.6.1. The cell has 144 sites, on a lattice from r²SCAN in our DFT code, with one mean-value k-point, a cutoff of 410 eV and the PAW files C, Hf_sv_GW, O, Ti_sv and Zr_sv. The start is the lowest state of this charge in an earlier search of many sites, shapes and spins, in r²SCAN and HSE06. Its relaxation is in the meta-GGA r²SCAN, as a closed shell. That state's bonds, charges and core levels are used to choose at most three atoms, within 5.5 Å of the defect. On that structure, r²SCAN, the screened hybrid HSE06 and the GGA PBEsol give each one's binding energy as the difference of two total energies (ΔSCF), without and with a whole core hole. Its electron leaves the cell, the valence electrons relax, and the atoms and the other core electrons are held. The hole has no spin, and there is no spin–orbit coupling. Such an energy holds a constant of the PAW file, so only its shift is given, from a reference in the same supercell. Our own code aligns each cell with the perfect one by its far atoms' core levels, and takes out the potential of a charged defect's images, as Kumagai and Oba's point charges (Phys. Rev. B 89, 195205) in the crystal's calculated static permittivity. Bader charges are from critic2, with the smooth valence density summed in the whole density's basins, so they can differ from all-electron ones. The warm-ups start from neutral atoms' density, which in a charged cell draws a harmless warning from VASP's mixer (BRMIX).", "definitions": "A positive shift is to a higher binding energy. It's that between two peaks of one sample, with one Fermi level, in the limit of few defects. A defect that moves the Fermi level also moves all the peaks together, which isn't counted. A charged defect's own potential is counted, with no screening by free carriers or by a nearby defect of the other sign. The initial-state part is from the Kohn–Sham core level in the ground state, and the screening part is the rest, which is negative where the electrons screen the hole better than at the reference. The final state is the one that an SCF with a closed shell reached, and there are no satellites, widths or intensities. Few atoms lie beside a dilute defect, so a shift doesn't show that its peak could be seen. A small v is a vacancy.", "lab_check": "This method missed its lab check, whose mark was a mean miss of 25%. On 36 shifts of a host's atom with one or two known bonds changed, r²SCAN's mean miss was 0.63 eV, or 56% of the measured shifts' mean size (59% in HSE06 and 52% in PBEsol). Of the 34 that were measured at 0.3 eV or more, it gave 33 the right sign and 1 almost no shift, but it gave the smaller shift of Si–H in silicon the wrong sign. All are lines of O, C, Si, Ge or As, so no metal's line was checked, and none was measured at a lone defect in a bulk crystal. They are of the same bond at a surface, at an interface or in a film, where its strain, screening and charge differ. Our shift was too large in 13 of the 14 where our defect was charged (mostly O–H), and too small in 15 of the 22 where it was neutral. On 6 shifts between two forms of a guest, mostly in heavily doped or implanted samples, r²SCAN's mean miss was 2.55 eV (89%), with every sign right. Most of that miss is from two shifts in SiO₂ between forms of opposite charge, which it made about 2.5 times too large.", "known_error": "In our tests in r²SCAN, a cell about twice as large moved 35 shifts at 16 charged defects by a mean 0.02 eV (1.5% of their mean size) and at most 0.08, and 12 shifts at 6 neutral ones by a mean 0.04 eV (6%) and at most 0.15, at a deep defect in silicon. A cutoff of 600 eV with harder PAW files for the light elements moved 20 shifts by a mean 0.01 eV (0.7%). Like atoms' core levels in the perfect cells differ by up to 0.04 eV, and mostly by under 0.01, so a shift of under 0.1 eV means little. Searching 61 defects again, with three times the random moves, found a lower state at 7 of their 183 stable charges (4%).", "lines": [{"line": "C 1s", "atom": "C1", "which": "the defect's own C", "neighbours_in_r²SCAN": "2 O at 1.46 to 1.48 Å, 1 Ti at 1.98 Å and 1 Hf at 2.32 Å", "Bader_charge_in_r²SCAN_e": 0.15, "against": "the line of C_O(-2) in the same crystal", "shift_eV": {"r²SCAN": 5.58, "HSE06": 5.75, "PBEsol": 5.2}, "agreement_between_methods": "The three methods agree on the sign. They span 0.55 eV, or 10% of their mean size.", "parts_in_r²SCAN_eV": {"initial_state": 5.04, "screening": 0.54}, "alignment_and_images_included_in_r²SCAN_eV": 0.51, "reference_sites_in_r²SCAN": [{"neighbours": "2 Hf at 2.09 to 2.15 Å, 2 Zr at 2.10 to 2.13 Å and 3 O at 2.63 to 2.64 Å", "Bader_charge_e": -1.77}]}, {"line": "Ti 2p", "atom": "Ti2", "which": "the defect's own Ti", "neighbours_in_r²SCAN": "6 O at 1.95 to 2.21 Å and 1 C at 1.98 Å", "Bader_charge_in_r²SCAN_e": 2.09, "against": "the line of Ti_Hf(0) in the same crystal", "shift_eV": {"r²SCAN": -1.3, "HSE06": -1.73, "PBEsol": -1.11}, "agreement_between_methods": "The three methods agree on the sign. They span 0.62 eV, or 45% of their mean size.", "parts_in_r²SCAN_eV": {"initial_state": -1.36, "screening": 0.06}, "alignment_and_images_included_in_r²SCAN_eV": 0.28, "reference_sites_in_r²SCAN": [{"neighbours": "7 O at 1.87 to 2.41 Å", "Bader_charge_e": 2.32}]}, {"line": "O 1s", "atom": "O3", "which": "the O whose bonds the defect changes most, or one of several such, which is on or near a site of its own, 1.5 Å from the nearest part of the defect", "neighbours_in_r²SCAN": "1 C at 1.46 Å, 1 Ti at 2.03 Å, 1 Zr at 2.35 Å and 1 Hf at 2.64 Å", "Bader_charge_in_r²SCAN_e": -1.2, "against": "the line of O on the same kind of site in the perfect crystal", "shift_eV": {"r²SCAN": 1.76, "HSE06": 1.81, "PBEsol": 1.72}, "shift_from_the_mean_line_of_all_its_sites_eV": {"r²SCAN": 1.54, "HSE06": 1.57, "PBEsol": 1.49}, "agreement_between_methods": "The three methods agree on the sign. They span 0.09 eV, or 5% of their mean size.", "parts_in_r²SCAN_eV": {"initial_state": 1.84, "screening": -0.08}, "alignment_and_images_included_in_r²SCAN_eV": 0.24, "reference_sites_in_r²SCAN": [{"share": 0.25, "neighbours": "2 Hf at 2.12 to 2.24 Å and 2 Zr at 2.15 to 2.26 Å", "Bader_charge_e": -1.34, "shift_from_the_mean_eV": 0.21}, {"share": 0.25, "neighbours": "2 Hf at 2.13 to 2.25 Å and 2 Zr at 2.13 to 2.26 Å", "Bader_charge_e": -1.34, "shift_from_the_mean_eV": 0.23}, {"is_this_atom's": true, "share": 0.25, "neighbours": "2 Hf at 2.04 to 2.13 Å and 1 Zr at 2.17 Å", "Bader_charge_e": -1.32, "shift_from_the_mean_eV": -0.22}, {"share": 0.25, "neighbours": "2 Zr at 2.04 to 2.16 Å and 1 Hf at 2.13 Å", "Bader_charge_e": -1.32, "shift_from_the_mean_eV": -0.22}]}], "structure_in_r²SCAN": {"shape": "One C lies between the sites, with 2 O at 1.46 to 1.48 Å, 1 Ti at 1.98 Å and 1 Hf at 2.32 Å. One Ti lies 0.40 Å from a 7-fold site of Hf, with 6 O at 1.95 to 2.21 Å and 1 C at 1.98 Å. A 3-fold site of O is empty, 1.21 Å from the C and 2.39 Å from the Ti. Those two atoms are 1.98 Å apart. The empty site of O is of kind 3 of 4, which has 2 Hf at 2.04 to 2.13 Å and 1 Zr at 2.17 Å in the perfect crystal.", "largest_force_eV_per_Å": 0.03, "triplet_above_the_closed_shell_at_this_structure_and_k_point_eV": 1.98, "nearest_and_most_shifted_atoms": {"columns": "atom, x, y and z (Å from the defect's middle), Bader charge (e), and initial-state shift (eV; C 1s, Hf 4f, O 1s, Ti 2p and Zr 3d) from its own site in the perfect crystal, or for one of the defect's own atoms from its reference", "rows": ["C1 0.035 -0.682 0.304 +0.15 +5.04", "Ti2 -0.921 1.044 0.196 +2.09 -1.36", "O3 -1.261 -0.883 -0.347 -1.20 +1.84", "O4 -0.317 -0.437 1.721 -1.22 +1.60", "O5 0.229 1.955 -1.082 -1.32 +0.64", "O6 -2.240 1.672 1.504 -1.30 +0.36", "O7 -2.438 1.670 -1.044 -1.32 +0.36", "O8 0.370 2.046 1.449 -1.32 +0.49", "Hf9 1.818 -2.164 0.266 +2.58 +0.03", "Zr10 1.511 0.743 -2.458 +2.64 +0.43", "O11 3.343 -0.968 -0.537 -1.33 +0.48", "O12 0.244 -3.027 -1.056 -1.34 +0.37", "O13 0.403 -3.103 1.526 -1.33 +0.23", "O14 -0.273 -0.307 -3.021 -1.32 +0.31", "O15 2.805 1.623 -1.061 -1.34 +0.36", "O16 2.291 -1.041 2.011 -1.31 +0.27", "Zr17 -1.203 -2.107 2.784 +2.68 +0.47", "Zr18 1.472 0.676 2.728 +2.68 +0.44", "O19 3.036 1.648 -3.636 -1.33 +0.47"]}, "references": {"C_O(-2)": "One C lies on a 4-fold site of O, with 2 Hf at 2.09 to 2.15 Å, 2 Zr at 2.10 to 2.13 Å and 3 O at 2.63 to 2.64 Å. The site of O that holds C is of kind 1 of 4, which has 2 Hf at 2.12 to 2.24 Å and 2 Zr at 2.15 to 2.26 Å in the perfect crystal.", "Ti_Hf(0)": "One Ti lies on a 7-fold site of Hf, with 7 O at 1.87 to 2.41 Å."}, "primitive_cell_Å": ["0.0000 5.0511 0.0000", "-0.0077 0.0000 5.0781", "5.2654 0.0000 -0.0080"], "supercell_matrix": [[-2, 1, -1], [1, -2, -1], [-1, -2, 1]], "nearest_image_Å": 12.5}, "run_times": ["r²SCAN relaxation in VASP, with core levels and a triplet's single point, 3 runs (144 atoms): 993 to 2,182 s each on 16 vCPUs (AMD EPYC, Intel Xeon).", "r²SCAN relaxation of the perfect cell in VASP, with core levels (144 atoms): 748 s on 16 vCPUs (AMD EPYC).", "r²SCAN single point in VASP, and its Bader charges in critic2, 4 runs (144 atoms): 243 to 341 s each on 16 vCPUs (AMD EPYC, Intel Xeon).", "r²SCAN single points without a core hole and with each, in VASP, from a semilocal warm-up, 4 runs (144 atoms): 526 to 1,071 s each on 16 vCPUs (AMD EPYC).", "HSE06 single point without a core hole, in VASP, from a semilocal warm-up, 4 runs (144 atoms): 1,276 to 1,858 s each on 16 vCPUs (AMD EPYC, Intel Xeon).", "HSE06 single point with a core hole, in VASP, from a semilocal warm-up, 9 runs (144 atoms): 953 to 10,528 s each on 16 vCPUs (AMD EPYC, Intel Xeon).", "PBEsol single points without a core hole and with each, in VASP, from a semilocal warm-up, 4 runs (144 atoms): 306 to 465 s each on 16 vCPUs (AMD EPYC, Intel Xeon).", "PBEsol single point without a core hole, in VASP, from a semilocal warm-up (144 atoms): 122 s on 16 vCPUs (AMD EPYC)."]}